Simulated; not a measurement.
{"formula": "C2H5CuINS", "space_group": "P31c", "property": "spin–orbit splittings at the band edges", "method": {"name": "r²SCAN with spin–orbit coupling", "program": "dft", "known_error": "In our tests on 11 semiconductors with no atom heavier than tellurium, r²SCAN's split-off energies were typically 5% under the measured ones (in Carrier and Wei, arXiv:cond-mat/0403409), while its gaps are usually too narrow, and its spin splittings have had only one test against measurement (Sakano et al., arXiv:1205.3005)."}, "notes": ["The bands, and so the gap, were made self-consistent with spin–orbit coupling, with no atom moved.", "The remaining notes are on the crystal's structure and ground state.", "r²SCAN binds monovalent Cu in halides too weakly against divalent Cu and the metal, by 0.3 to 0.5 eV for each Cu atom in our tests against measurement. So it makes the real CuCl, CuBr and CuI unstable, and halides with less Cu too stable.", "r²SCAN+rVV10 puts Cu's and Ag's filled d levels too high, so such a compound's gap is typically 0.6 to 1.1 eV too narrow, and can close."], "caution": "The crystal's structure or ground state is in some doubt; see the notes after the results.", "structure": {"cell": {"a": 11.667, "c": 7.95}, "sites": [["N", "6c", 0.0101, 0.2534, 0], ["H", "6c", 0.0737, 0.2379, 0.4873], ["H", "6c", 0.099, 0.2605, -0.0255], ["H", "6c", 0.1181, 0.5596, 0.9544], ["H", "6c", 0.1425, 0.5293, 0.1647], ["H", "6c", 0.2114, 0.4795, 0.9989], ["Cu", "6c", 0.1421, 0.6833, 0.546], ["C", "6c", 0.0025, 0.3598, 1.0303], ["C", "6c", 0.1271, 0.4896, 1.0368], ["S", "6c", 0.1467, 0.4953, 0.5647], ["I", "6c", -0.0133, 0.698, 0.7875]], "relaxed_in": "r²SCAN+rVV10", "starting_structure": "a measured one from the Crystallography Open Database"}, "values": {"r²SCAN_gap_without_the_coupling_eV": 1.69, "r²SCAN_gap_with_the_coupling_eV": 1.62, "valence_top_at": "Γ", "conduction_bottom_at": "Γ", "valence_spin_splitting_meV": 7, "valence_spin_splitting_coefficient_α_eV_Å": 0.07, "conduction_spin_splitting_meV": 0, "conduction_spin_splitting_coefficient_α_eV_Å": "under 0.05"}, "ground_state": {"method": "r²SCAN+rVV10", "program": "dft", "energy_above_hull_meV_per_atom": 144, "magnetic_order": "none"}, "notes_on_the_results": {"notes": ["Without the coupling, the valence edge at Γ has three levels within 61 meV. With it, the second pair of levels there lies 92 meV lower than the first, and the third 121 meV lower. The closest fit to one threefold level has a split-off energy of 91 meV, with the reverse of the coupling's sign in p orbitals. That doesn't count as a value, since without the coupling another level lies only 83 meV beyond them, and may be among those pairs.", "Without the coupling, the conduction edge isn't a threefold level that lies clear of the other bands, so it gets no split-off energy.", "Spins at the valence edge: the band's two branches lie 6.7 meV apart. The edge lies 0.052 Å⁻¹ from Γ, where time reversal makes them meet, and under 1 meV higher than the band there. Near Γ they part by 2αk, with a linear coefficient α of 0.07 eV Å across [0 0 1] and next to nothing along it. The spins circle round the point at right angles to k, in Rashba's pattern. Their component along any one axis makes up at most 50% of their squared length, with each direction of k weighted by its splitting squared. Rashba's pattern makes up 100% of the spins' squared length, with the same weights.", "Spins at the conduction edge: the band's two branches lie within 1 meV of each other. Near Γ they have no splitting that is linear in k, or one with a coefficient under 0.05 eV Å.", "The remaining notes are on the crystal's structure and ground state.", "The crystal's relaxation moved far from the starting structure."]}, "run_times": {"this_property": ["r²SCAN single point (66 atoms, 12 k-points): 27 s on 4 vCPUs (AMD EPYC).", "r²SCAN single point (66 atoms, 80 k-points): 28 s on 16 vCPUs (AMD EPYC).", "r²SCAN single point with band energies, 2 runs (66 atoms, 12 k-points): 13 s (bands at 3 k-points) and 37 s (bands at 34 k-points) on 16 vCPUs (AMD EPYC).", "r²SCAN+SOC single point with band energies (66 atoms, 12 k-points, with a search for the band edges over many further k-points): 3.6 min on 16 vCPUs (AMD EPYC).", "Together these used 80 vCPU-minutes."]}}